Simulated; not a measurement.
{"formula": "CaTiWO6", "space_group": "P-31c", "property": "Seebeck coefficient against doping and temperature", "of": {"carriers": "electrons"}, "method": {"name": "Boltzmann equation at a constant relaxation time, on HSE06's bands with spin–orbit coupling, as our own script fitted them to its levels and r²SCAN's", "program": "The DFT code and BoltzTraP2 26.3.1", "known_error": "In our only tests with gaps over 1 eV in r²SCAN, on three oxides and TiCoSb, whose gaps reach 2.2 eV, it fell short of all 14 measured coefficients, typically by a third. Our checks add no k-points between the lines that a note describes, so a value can occasionally be off by several times what they show, above all where many bands cross near an edge, as in a supercell."}, "notes": ["Each mass is that of one parabolic band with as many electrons and the same conductivity or Seebeck coefficient.", "The values without an axis are for grains of all orientations side by side.", "While one sign of carrier conducts, the coefficient depends on how the relaxation time changes with energy, and not on its length. The second set of values has scattering in proportion to the density of states, which in doped crystals missed measurements by more, nearly always falling short, and sometimes had the wrong sign.", "Doping only moves the Fermi level in the static crystal's bands, which is crude at 10²¹ per cm³. Phonon drag and polarons are left out, and whether the crystal can be so doped or so heated isn't calculated.", "The remaining notes are on the crystal's structure and ground state.", "In a wide-gap oxide of Ti, V, Nb, Ta, Mo or W, the gap in r²SCAN is typically 0 to 15% below the measured edge of absorption, by our tests."], "caution": "Some of these results are doubtful; see the notes after them.", "values": {"net_doping_per_cm3": [1e+18, 1e+19, 1e+20, 1e+21], "seebeck_coefficient_microvolt_per_K": {"300 K": [-794, -596, -399, -209], "600 K": [-877, -679, -480, -284], "900 K": [-909, -710, -512, -314]}, "seebeck_coefficient_with_scattering_by_density_of_states_microvolt_per_K": {"300 K": [-755, -557, -361, -185], "600 K": [-869, -670, -472, -279], "900 K": [-907, -708, -510, -313]}, "seebeck_coefficient_by_axis_microvolt_per_K": {"a": {"300 K": [-798, -600, -402, -213], "600 K": [-880, -681, -483, -287], "900 K": [-910, -712, -514, -315]}, "c": {"300 K": [-757, -559, -361, -171], "600 K": [-842, -643, -445, -250], "900 K": [-883, -685, -486, -289]}}, "conductivity_over_relaxation_time_1e18_per_ohm_m_s": {"300 K": [0.0017, 0.017, 0.17, 1.5], "600 K": [0.0012, 0.012, 0.12, 1.2], "900 K": [0.0011, 0.011, 0.11, 1.1]}, "conductivity_over_relaxation_time_by_axis_1e18_per_ohm_m_s": {"a": {"300 K": [0.0023, 0.023, 0.23, 2.0], "600 K": [0.0017, 0.017, 0.17, 1.6], "900 K": [0.0015, 0.015, 0.15, 1.5]}, "c": {"300 K": [0.00049, 0.0049, 0.048, 0.38], "600 K": [0.00026, 0.0025, 0.025, 0.23], "900 K": [0.0002, 0.002, 0.02, 0.19]}}, "fermi_level_above_the_conduction_band_bottom_eV": {"300 K": [-0.19, -0.13, -0.07, 0.0], "600 K": [-0.43, -0.31, -0.19, -0.07], "900 K": [-0.68, -0.5, -0.32, -0.14]}, "conductivity_mass_in_electron_masses": {"300 K": [17, 17, 17, 19], "600 K": [23, 23, 23, 24], "900 K": [26, 26, 26, 26]}, "seebeck_mass_in_electron_masses": {"300 K": [10, 10, 10, 10], "600 K": [9.7, 9.7, 9.7, 9.7], "900 K": [8.3, 8.3, 8.3, 8.2]}, "highest_power_factor_over_relaxation_time_1e10_W_per_m_K2_s": {"300 K": 6.4, "600 K": 9.5, "900 K": 11}, "doping_at_that_power_factor_per_cm3": {"300 K": 1e+21, "600 K": 1e+21, "900 K": 1e+21}, "seebeck_coefficient_at_that_power_factor_microvolt_per_K": {"300 K": -209, "600 K": -284, "900 K": -314}, "gap_of_these_bands_eV": 4.81}, "structure": {"cell": {"a": 5.125, "c": 9.985}, "sites": [["Ca", "2b", 0, 0, 0], ["Ti", "2c", "1/3", "2/3", 0.25], ["W", "2d", "2/3", "1/3", 0.25], ["O", "12i", 0.0057, 0.3752, 0.6435]], "relaxed_in": "r²SCAN", "starting_structure": "a calculated one from the Alexandria database"}, "ground_state": {"method": "r²SCAN", "program": "dft", "energy_above_hull_meV_per_atom": 52, "magnetic_order": "none"}, "notes_on_the_results": {"notes": ["The electrons are so heavy that they may hop rather than move in bands, which the calculation assumes.", "The bands are r²SCAN's, corrected by a fit to HSE06's own levels at 38 k-points. Near the edges the fit misses a point that is left out of it by about 3 meV, on average.", "The bands have a gap of 4.81 eV, against a gap of 3.68 eV in r²SCAN with spin–orbit coupling.", "Within 0.3 eV of their bottom, the conduction bands have minima at M (3 valleys), at L (3 valleys, 0.04 eV higher), at A (one valley, 0.10 eV higher), at a point near k = (0.67, −0.33, 0.33) (2 valleys, 0.17 eV higher) and further off at other points. Here k is in the reciprocal axes of the conventional cell. Valleys with a barrier of under 15 meV between them count as one. Where two bands cross, the interpolation can make the crossing look like a valley.", "The sums count the calculated bands' states within 1.2 eV of the band edges, with BoltzTraP2's limit on the Fermi function's argument (fd._FD_XMAX) set to 60. For the second set, our script finds the mean squared velocity at each energy in bins of 0.005 meV, on up to eight randomly shifted k-meshes.", "BoltzTraP2 interpolated the bands from 264 k-points that symmetry leaves distinct, and misses further points near the edges by about 1 meV. The crystal's lattice planes lie up to 10.0 Å apart, so each k-point near a band edge was put on a line of 16 across the zone, at right angles to those planes. As a check, the sums were repeated with lines of half as many, and with a Fourier series that is smoother from one line to the next, each time with other random shifts. That changes the given tables of Seebeck coefficients and conductivities by 2% or less, with a coefficient's size taken as at least 86 μV/K and at most 500.", "The highest power factor is sought among the dopings of 10¹⁷ to 10²¹ per cm³ that give the coefficient the carriers' own sign, and leave the Fermi level within 0.5 eV of the gap. At 300, 600 and 900 K it is still rising at one of those limits."]}, "run_times": {"this_property": ["r²SCAN+SOC single point with band energies, 3 runs (18 atoms, 48 k-points): from 15 s (bands at 8 k-points) to 31 s (bands at 66 k-points) on 16 vCPUs (AMD EPYC), summing to 65 s.", "Gaussian-process model of a hybrid's correction to the bands, 3 runs: 1 to 2 s each on 4 vCPUs (AMD EPYC), summing to 5 s.", "HSE06+SOC single point with band energies, 4 runs (18 atoms, 32 k-points, light settings): from 64 s (bands at 6 k-points) to 79 s (bands at 9 k-points) on 32 vCPUs (AMD EPYC), summing to 4.6 min.", "r²SCAN+SOC single point with band energies, 3 runs (18 atoms, 48 k-points, bands at 67 k-points): 49 to 92 s each on 16 vCPUs (Intel Xeon), summing to 3.2 min.", "BoltzTraP2, band interpolation and Boltzmann transport, 3 runs (18 atoms, 25 bands): from 50 s to 62 s (both of those: 264 irreducible k-points) on 4 vCPUs (AMD EPYC), summing to 2.9 min.", "BoltzTraP2, band interpolation and search for valleys (18 atoms, 25 bands, 69 irreducible k-points): 3 s on 4 vCPUs (AMD EPYC).", "Together these used 3.8 vCPU-hours."]}}